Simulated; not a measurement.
{"formula": "Sr2Sc2Bi2P", "space_group": "I4/mmm", "property": "electric field gradients and quadrupole couplings", "method": {"name": "r²SCAN+rVV10", "program": "dft", "known_error": "In our tests on 74 crystals, 83 quadrupole couplings of various elements lay typically 10% from the measured ones, and within 25% four times in five, though small ones can be far off."}, "notes": ["The gradients are for atoms at rest. Vzz is the tensor's principal value of largest size. A coupling is the size of eQVzz/h, for the isotope's tabulated quadrupole moment Q (Stone, IAEA, INDC(NDS)-0833, 2021, and for Bi arXiv:2503.19488). The gradients are calculated with harder PAW data than usual, which can change the gradients at elements other than Bi by about a tenth.", "Spin–orbit coupling is left out, which can move the gradients at and beside Bi. In our tests it moved some heavy elements' by next to nothing, and Bi's in Bi₂Se₃ by over half."], "caution": "Some of these results are doubtful; see the notes after them.", "structure": {"cell": {"a": 4.951, "c": 17.056}, "sites": [["Sr", "4e", 0, 0, 0.1723], ["Sc", "4c", 0, 0.5, 0], ["Bi", "4e", 0, 0, 0.3743], ["P", "2a", 0, 0, 0]], "relaxed_in": "r²SCAN+rVV10", "starting_structure": "a calculated one from the Alexandria database"}, "values": {"sites": {"Sr": {"Vzz_1e21_V_per_m2": -5.87, "asymmetry": 0.0, "isotope": "87Sr", "quadrupole_coupling_size_MHz": 43.3, "highest_NQR_line_MHz": 7.22}, "Sc": {"Vzz_1e21_V_per_m2": -9.36, "asymmetry": 0.27, "isotope": "45Sc", "quadrupole_coupling_size_MHz": 49.8, "highest_NQR_line_MHz": 10.6}, "Bi": {"Vzz_1e21_V_per_m2": -4.2, "asymmetry": 0.0, "Vzz_axis": "along c (towards a neighbouring Sr)", "isotope": "209Bi", "quadrupole_coupling_size_MHz": 42.8, "highest_NQR_line_MHz": 7.14}, "P": {"Vzz_1e21_V_per_m2": 2.76, "asymmetry": 0.0}}}, "ground_state": {"method": "r²SCAN+rVV10", "program": "dft", "energy_above_hull_meV_per_atom": 33, "magnetic_order": "none"}, "notes_on_the_results": {"notes": ["By Löwdin's projections, Bi's p orbital along the axis of Vzz holds 1.36 electrons, and the two across it 1.33 each on average. These counts move charge from anions to cations, so they compare only between sites with like neighbours, and to about 0.03 electron. In our tests an imbalance of under 0.2 electron followed the gradient poorly.", "At Sr, Sc and P, a coarser mesh of k-points may change the gradient by up to a quarter, or by 0.04 × 10²¹ V/m² where it is small."]}, "run_times": {"this_property": ["r²SCAN+rVV10 single point with electric field gradients, 2 runs (7 atoms, 800 eV cutoff): 22 s (972 k-points) and 34 s (1,944 k-points) on 16 vCPUs (AMD EPYC).", "r²SCAN+rVV10 single point (7 atoms, 392 k-points): 25 s on 4 vCPUs (AMD EPYC).", "Together these used 17 vCPU-minutes."]}}